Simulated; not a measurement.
{"formula": "WPd2Au", "space_group": "P4/mmm", "property": "orbital make-up of the electronic states", "method": {"name": "r²SCAN, with Löwdin's projections of the states", "program": "our DFT code", "known_error": "In our tests on 61 crystals, our DFT code and VASP agreed within 0.05 eV on a centre and 1 point on a share nine times in ten, but another choice of orbitals often changes a share by 10 to 60% of itself, and typically moves a centre by 0.1 eV, or by 0.3 for an early metal's d and 0.7 for a metal's p."}, "notes": ["Our DFT code projects the states on free atoms' orbitals, made orthogonal by Löwdin's method, and our own script averages over energy, so counts and shares are approximate.", "A shell's centre is the mean energy of the middle 80% of its filled states, over all its element's atoms, and its marks are the means around their 10% and 90% points. Its count includes its share of the bonds, so a formally empty shell has one too.", "Energies are from the Fermi level, and states are counted down to −12 eV, or −17 for W 5d. A shell may have gaps between its marks, so its centre is a mean and needn't be a level. Weight in a distant band can pull a mark far out, and the centre too.", "Densities of states are of both spins, and are converged to about 5%, except beside narrow peaks and in dips. Those at the Fermi level are averaged over about 0.1 eV, so beside a steep edge they take in its tail.", "The rest of the states lies in shells that aren't named, such as most elements' outer s, or in no orbital, as between the atoms. Most metals' empty p shells aren't projected on, so their neighbours' counts and shares take in part of that weight.", "These states are calculated without spin–orbit coupling, which would split Au 5d and W 5d."], "values": {"filled_shells": {"W 5d": {"electrons_per_atom": 4.8, "centre_eV": -2.97, "lower_mark_eV": -5.6, "upper_mark_eV": -0.5}, "Pd 4d": {"electrons_per_atom": 9.2, "centre_eV": -3.39, "lower_mark_eV": -5.6, "upper_mark_eV": -1.4}, "Au 5d": {"electrons_per_atom": 9.7, "centre_eV": -4.25, "lower_mark_eV": -6.1, "upper_mark_eV": -2.0}}, "states_at_the_fermi_level_per_eV_per_atom": 0.48, "mean_states_per_eV_per_atom_in_ranges_from_the_fermi_level": {"−1.5 to 0 eV": 0.72, "−0.3 to 0 eV": 0.55, "0 to 0.3 eV": 0.45, "0 to 1.5 eV": 0.49}, "shares_at_the_fermi_level_percent": {"W 5d": 46, "Pd 4d": 30, "Au 5d": 7, "the rest": 17}, "states_at_the_fermi_level_per_eV_per_atom_of_its_element": {"W 5d": 0.89, "Pd 4d": 0.29, "Au 5d": 0.13}}, "structure": {"cell": {"a": 2.781, "c": 8.088}, "sites": [["W", "1a", 0, 0, 0], ["Pd", "2h", 0.5, 0.5, 0.2352], ["Au", "1b", 0, 0, 0.5]], "relaxed_in": "r²SCAN", "starting_structure": "a calculated one from the Alexandria database"}, "ground_state": {"method": "r²SCAN", "program": "our DFT code", "energy_above_hull_meV_per_atom": 26, "magnetic_order": "none"}, "notes_on_the_results": {"notes": ["Within 1.5 eV of the Fermi level the density of states, per eV and atom and averaged over about 0.1 eV, is highest (1.07) at the lower end of that range. Within 1.5 eV of the Fermi level it is lowest (0.41) at +1.35 eV."]}, "run_times": {"this_property": ["Our DFT code, r²SCAN single point with density of states (4 atoms, 845 k-points, 4,608-point k-mesh for the density of states): 24 s on 4 vCPUs (AMD EPYC)."]}}